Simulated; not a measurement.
{"formula": "Cd2P6O17", "space_group": "P2_1/c", "property": "point defect", "of": {"defect": "Co on Cd's site"}, "method": {"name": "r²SCAN supercell at one k-point, searched from several starting structures in PBEsol, corrected for its size, and set against HSE06's band edges", "program": "VASP 6.6.1, with our DFT code for the band edges and the permittivity, and pydefect 0.10.1 for the correction", "known_error": "Twenty-nine levels of Ti to Cu, nearly all in tetrahedral semiconductors, were 0.2 eV from measured ones on average, but both in gaps of over 3.5 eV were 0.8 too high; formation energies were 0.5 eV off for Schottky and Frenkel pairs, nearly all in halides, and a like calculation of neutral oxygen vacancies was 0.8 eV off."}, "notes": ["Only the nearest neighbours are listed, so longer bonds may be left out.", "The remaining notes are on the crystal's structure and ground state.", "The gap in r²SCAN is typically 20 to 30% too narrow, by our tests."], "caution": "Some of these results are doubtful; see the notes after them.", "values": {"stable_charges": null, "transition_levels": null, "formation_energy_with_fermi_level_at_valence_band_top_eV": null, "formation_energy_with_fermi_level_in_mid_gap_eV": null}, "structure": {"cell": {"a": 5.518, "b": 18.145, "c": 7.64, "beta": 111.66}, "sites": [["Cd", "4e", 0.4042, 0.0722, 0.6421], ["P", "4e", 0.0064, 0.0299, 0.1948], ["P", "4e", 0.2123, 0.6773, 0.0269], ["P", "4e", 0.2354, 0.6689, 0.4216], ["O", "2a", 0, 0, 0], ["O", "4e", 0.0115, 0.1178, 0.1578], ["O", "4e", 0.0136, 0.1275, 0.5345], ["O", "4e", 0.1019, 0.7402, 0.4605], ["O", "4e", 0.2392, 0.5117, 0.279], ["O", "4e", 0.2654, 0.0113, 0.3423], ["O", "4e", 0.3228, 0.6875, 0.2538], ["O", "4e", 0.442, 0.6651, 0.9751], ["O", "4e", 0.4503, 0.6396, 0.5841]], "relaxed_in": "r²SCAN", "starting_structure": "a measured one from the Crystallography Open Database"}, "ground_state": {"method": "r²SCAN", "program": "our DFT code", "energy_above_hull_meV_per_atom": 2, "magnetic_order": "none"}, "notes_on_the_results": {"notes": ["By its imaginary polar vibration the perfect crystal would distort at 0 K, and these numbers are for the undistorted form.", "Charges from +3 to −3 were calculated, in a supercell of 150 atoms whose images lie 10.9 Å apart. There, at one mean-value k-point, away from Γ, VASP relaxed 39 defect structures with PBEsol, and then, with r²SCAN, the best at each charge that the defect held. A relaxation stops, often at its first step in the second functional, once it is predicted to gain under 4 meV more in the first or 8 meV in the second, and that gain is counted. One that runs out of steps may have up to 50 meV left. The size correction (after Kumagai and Oba) uses a static permittivity taken as 4.6 to 8.6 by axis. In our DFT code's perturbation theory with r²SCAN a polar vibration is imaginary, at 31i cm⁻¹, so the crystal has no static permittivity of its own, and that vibration is taken as real and very soft.", "The band edges are HSE06's, by our DFT code, 6.4 eV apart. Aligned by the mean electrostatic potential, HSE06's valence-band top lies 0.85 eV below r²SCAN's, and its conduction-band bottom 0.38 eV above r²SCAN's, whose gap is 5.21 eV with the supercell's settings. Unless it is said below, a deep level stays put while those edges move, so its depth changes by that edge's shift.", "The defect's levels aren't settled, since at a charge of +3, +2, −1, −2 and −3 a run didn't finish or didn't settle.", "The study goes on without counting those runs of the defect, so none of the numbers below is settled. That leaves no calculated state at a charge of +3, +2, −2 and −3, though one there may be stable. It may lie far lower, so any formation energy below may be far too high, and any charge beyond those that were calculated is a guess. As the Fermi level rises through the gap, the defect's charge goes from +1 to 0, then −1. (+1/0) lies 1.83 eV above the valence-band top and 4.61 eV below the conduction-band bottom. (0/−1) lies 6.01 eV above the valence-band top and 0.44 eV below the conduction-band bottom.", "At a charge of +1, with four unpaired electrons and 81% of the atoms' spin on one Co, it has 6 O at 1.92 to 2.13 Å, where Cd had 6 O at 2.22 to 2.40 Å. At a charge of 0, with three unpaired electrons and 94% of the atoms' spin on one Co, it has 6 O at 2.04 to 2.20 Å, where Cd had 6 O at 2.22 to 2.40 Å. At a charge of −1, with two unpaired electrons and 89% of the atoms' spin on one Co, it has 6 O at 2.10 to 2.29 Å, where Cd had 6 O at 2.22 to 2.40 Å.", "Formation energy, not settled: 0.16 eV with the Fermi level in mid-gap (−1.67 eV at the valence-band top and −0.28 eV at the conduction-band bottom), under the conditions of growth that favour the defect most, with chemical potentials, counted from the elements at 0 K, of −2.88 eV for Co and −3.52 eV for Cd, in equilibrium with solid CdP₂O₆ from the Materials Project and solid CdCoP₄O₁₂ from the Materials Project. Where the energy is below zero, the defect would form until it had moved the Fermi level. These energies put the crystal 2 meV per atom above its competing phases of other formulas, which is within the functional's error, so it is taken as level with them, which narrows the chemical potentials' range or fixes them.", "At a charge of +1 the defect can capture an electron from the conduction-band bottom, which frees 4.61 eV. Its luminescence isn't settled, since its levels aren't, so these numbers are only for information. The atoms then move, by 2.8 amu^½ Å in mass-weighted distance, and give 0.98 eV to phonons, so the emission peaks at 3.64 eV. Of that relaxation, 0.33 eV is the correction for the cell's size, mostly for the ions' polarisation beyond it. The motion and its forces are only those within the cell. By the forces that set off that motion, the phonons' mean energy is 105 meV, and so the Huang–Rhys factor is 9.3. That makes the band 0.75 eV wide at half its height in the cold, and 0.77 eV at 300 K. The two states' parabolas cross 3.4 eV up, which is the classical barrier to capture without light. Any error in HSE06's gap passes into these energies.", "At a charge of +3, +2, +1, −1, −2 and −3 at least one starting structure didn't settle, or rearranged the whole cell, and is left out. Where Co has a partly filled d or f shell, its levels are less sure, since r²SCAN misplaces such a shell."]}, "run_times": {"this_property": ["Our DFT code, r²SCAN single point (50 atoms, 16 k-points): 8 s on 16 vCPUs (AMD EPYC).", "Our DFT code, HSE06 single point with band energies (50 atoms, 10 k-points, bands at 3 k-points): 4.5 min on 32 vCPUs (Intel Xeon).", "Our DFT code, r²SCAN single point with band energies (50 atoms, 24 k-points, bands at 4 k-points): 15 s on 16 vCPUs (AMD EPYC).", "Our DFT code, r²SCAN DFPT Γ-point phonons, permittivity and Born charges with their ground state (50 atoms, 16 k-points, further k-points of its own for the field's response): 6.1 min on 16 vCPUs (Intel Xeon).", "pydefect, finite-size charge corrections, 27 runs: 2 to 5 s each on 4 vCPUs, summing to 87 s.", "Its runs, timed or not, include those on the perfect crystal, and any on an element, but not those behind its hull of competing phases."]}}